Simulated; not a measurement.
{"formula": "BaPdO3", "space_group": "P6_3cm", "property": "band gap under pressure", "method": {"name": "r²SCAN, from cells of slightly less and more volume with the shape and atoms relaxed, at 0 K", "program": "dft", "known_error": "In our tests of r²SCAN on nine mostly stiff crystals without moments, the gap's dE/d ln V was on average 1.0 eV from the measured one and its dE/dP 7 meV per GPa, though a soft crystal's error per GPa can be many times that."}, "notes": ["The remaining notes are on the crystal's structure and ground state.", "In our tests on compounds of Rh, Ir, Pd, Pt or Au with oxygen or a halogen, the gap in r²SCAN was typically 30 to 50% narrower than HSE06's, which may itself be too wide."], "caution": "Some of these results are doubtful; see the notes after them.", "structure": {"cell": {"a": 9.858, "c": 5.367}, "sites": [["Ba", "6c", 0.3343, 0, 0], ["Pd", "2a", 0, 0, 0.1353], ["Pd", "4b", "1/3", "2/3", 0.3542], ["O", "6c", 0.1528, 0, 0.3833], ["O", "12d", 0.1809, 0.5138, 0.6063]], "relaxed_in": "r²SCAN", "starting_structure": "a guess, made by putting other elements into another crystal's structure, and relaxing or resizing it with learned potentials"}, "values": {"gap_slope_with_pressure_meV_per_GPa": -5.1, "gap_slope_with_log_volume_eV": 0.39, "least_direct_gap_slope_with_log_volume_eV": -0.71, "hydrostatic_bulk_modulus_GPa": 75.3}, "ground_state": {"method": "r²SCAN", "program": "dft", "energy_above_hull_meV_per_atom": 0, "band_gap_eV": 1.91, "magnetic_order": "none"}, "notes_on_the_results": {"notes": ["With 2% less and more volume (steps of 0.02 in ln V), and the shape and atoms relaxed, the pressure changes by +1.59 and −1.43 GPa, which is a bulk modulus of 75.3 GPa. Each 1% of volume changes a by 0.39% and c by 0.21%.", "The r²SCAN gap changes by −9 meV when squeezed and by +7 meV when stretched, so dE/d ln V is 0.39 eV and dE/dP is −5.1 meV per GPa.", "The least direct gap changes by +14 meV when squeezed and by −15 meV when stretched, so its dE/d ln V is −0.71 eV and its dE/dP is 9.5 meV per GPa.", "A slope of under 1 eV in the volume is within the method's error, so even its sign is unsure."]}, "run_times": {"this_property": ["r²SCAN relaxation in a fixed cell, 5 runs (30 atoms, 112 k-points): from 18 s (1 step) to 35 s (4 steps) on 16 vCPUs (AMD EPYC), summing to 2.2 min.", "r²SCAN single point with band energies, 3 runs (30 atoms, 45 k-points): from 20 s to 22 s (both of those: bands at 26 k-points) on 16 vCPUs (AMD EPYC), summing to 63 s.", "Together these used 52 vCPU-minutes."]}}